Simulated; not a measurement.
{"formula": "AgBiS2", "space_group": "R-3m", "property": "electric field gradients and quadrupole couplings", "method": {"name": "r²SCAN", "program": "dft", "known_error": "In our tests on 74 crystals, 83 quadrupole couplings of various elements lay typically 10% from the measured ones, and within 25% four times in five, though small ones can be far off."}, "notes": ["The gradients are for atoms at rest. Vzz is the tensor's principal value of largest size. A coupling is the size of eQVzz/h, for the isotope's tabulated quadrupole moment Q (Stone, IAEA, INDC(NDS)-0833, 2021, and for Bi arXiv:2503.19488). The gradients are calculated with harder PAW data than usual, which can change the gradients at elements other than Bi by about a tenth.", "Spin–orbit coupling is left out, which can move the gradients at and beside Bi. In our tests it moved some heavy elements' by next to nothing, and Bi's in Bi₂Se₃ by over half.", "The remaining notes are on the crystal's structure and ground state.", "A measured crystal that otherwise matches it is reported with a distortion to a lower symmetry, which the calculated one lacks.", "r²SCAN puts Cu's and Ag's filled d levels too high, so such a compound's gap is typically 0.6 to 1.1 eV too narrow, and can close.", "With spin–orbit coupling a gap in r²SCAN is usually too narrow, so it needn't be nearer the real one than the gap without."], "values": {"sites": {"Ag": {"Vzz_1e21_V_per_m2": 0.96, "asymmetry": 0.0}, "Bi": {"Vzz_1e21_V_per_m2": 3.08, "asymmetry": 0.0, "Vzz_axis": "along c", "isotope": "209Bi", "quadrupole_coupling_size_MHz": 31.4, "highest_NQR_line_MHz": 5.23}, "S": {"Vzz_1e21_V_per_m2": -0.33, "asymmetry": 0.0, "isotope": "33S", "quadrupole_coupling_size_MHz": 0.56, "highest_NQR_line_MHz": 0.28}}}, "structure": {"cell": {"a": 4.027, "c": 19.013}, "sites": [["Ag", "3a", 0, 0, 0], ["Bi", "3b", 0, 0, 0.5], ["S", "6c", 0, 0, 0.2525]], "relaxed_in": "r²SCAN", "starting_structure": "a calculated one from the Materials Project"}, "ground_state": {"method": "r²SCAN", "program": "dft", "energy_above_hull_meV_per_atom": 10, "magnetic_order": "none"}, "notes_on_the_results": {"notes": ["By Löwdin's projections, Bi's p orbital along the axis of Vzz holds 0.72 electrons, and the two across it 0.73 each on average. These counts move charge from anions to cations, so they compare only between sites with like neighbours, and to about 0.03 electron. So small an imbalance says little about the gradient.", "The remaining notes are on the crystal's structure and ground state.", "The crystal lies 10 meV per atom above another structure of this formula, one from our own calculations in space group P3_121."]}, "run_times": {"this_property": ["r²SCAN single point with electric field gradients (4 atoms, 500 k-points, 800 eV cutoff): 5 s on 4 vCPUs (AMD EPYC).", "r²SCAN single point (4 atoms, 500 k-points): 3 s on 4 vCPUs (AMD EPYC).", "Together these used 32 vCPU-seconds."]}}